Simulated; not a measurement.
{"material": "amorphous Ge₂₁Se₇₉", "nominal_atomic_percent": {"Ge": 21.0, "Se": 79.0}, "how_its_cells_were_made": "A learned potential (a NEP) cooled 6 melts of about 100 atoms (starting temperature 1200 K) at 0.7 K/ps, under 0.3 GPa, and another, PET-MAD, annealed them. VASP, in r²SCAN+rVV10 without spin, then relaxed each glass's atoms and volume at 0 K. The melts were cooled under a load, which was chosen to bring six trial glasses near their measured densities. So fast a quench leaves more disorder than a real glass has, and the composition may really crystallise or unmix.", "cell": "Number 3 of 6. One cell's values scatter about the glass's.", "atoms_in_the_cell": {"Ge": 21, "Se": 79}, "structure": {"method": "A learned potential's quench, last relaxed in r²SCAN+rVV10 by our DFT code.", "cubic_cell_side_angstrom": 14.678, "positions_angstrom": {"Ge": [[11.76, 12.61, 6.96], [2.25, 3.23, 3.26], [4.38, 3.58, 5.53], [8.79, 3.75, 10.14], [4.62, 11.22, 3.06], [1.47, 3.8, 14.54], [3.49, 6.03, 12.44], [1.54, 10.11, 2.25], [7.33, 12.08, 10.81], [7.32, 5.18, 4.62], [9.56, 13.56, 12.69], [7.43, 2.44, 6.84], [14.0, 1.38, 1.34], [7.06, 4.87, 12.92], [2.76, 12.58, 9.13], [11.68, 8.8, 1.82], [10.6, 1.32, 8.16], [0.68, 12.03, 6.89], [10.56, 1.27, 0.19], [1.56, 0.37, 13.46], [9.28, 6.77, 2.86]], "Se": [[12.29, 10.84, 0.73], [8.92, 9.34, 9.77], [12.06, 13.62, 4.82], [8.46, 0.42, 7.51], [1.77, 3.48, 9.13], [2.16, 6.6, 7.53], [4.56, 2.6, 3.36], [12.43, 8.49, 9.75], [6.29, 14.13, 4.11], [9.75, 5.71, 11.12], [2.42, 1.52, 10.35], [0.48, 8.22, 1.3], [8.5, 4.3, 7.85], [3.24, 7.79, 9.3], [6.75, 10.33, 9.33], [13.36, 6.44, 9.1], [9.65, 9.66, 6.09], [14.61, 7.21, 7.24], [6.98, 11.47, 13.11], [14.18, 9.84, 10.53], [11.8, 1.22, 2.22], [14.37, 9.13, 12.75], [2.37, 10.62, 7.85], [12.64, 8.45, 3.97], [8.57, 4.32, 0.03], [2.07, 5.08, 1.78], [2.95, 1.97, 14.58], [9.37, 9.05, 2.31], [11.63, 14.43, 13.36], [9.56, 11.7, 7.18], [12.19, 14.28, 8.59], [11.49, 3.01, 6.66], [3.4, 13.75, 12.69], [8.33, 0.55, 0.72], [7.81, 6.83, 11.8], [9.35, 6.29, 5.19], [11.11, 11.73, 3.74], [13.68, 2.33, 6.37], [5.77, 8.51, 0.61], [5.37, 5.72, 5.82], [7.79, 2.85, 4.52], [11.76, 6.96, 0.3], [2.52, 11.27, 0.41], [12.15, 9.82, 13.3], [4.94, 13.28, 8.46], [9.48, 12.82, 2.4], [7.07, 5.98, 2.4], [9.57, 12.81, 10.46], [10.45, 2.09, 10.42], [13.84, 3.29, 14.67], [5.45, 12.15, 5.08], [10.39, 3.32, 13.61], [9.19, 11.56, 13.92], [13.33, 10.84, 7.2], [6.72, 3.27, 11.17], [1.3, 12.78, 4.74], [2.03, 3.91, 5.53], [14.62, 11.52, 3.33], [14.49, 7.15, 3.27], [4.41, 5.98, 10.24], [8.61, 14.11, 4.21], [11.15, 5.53, 2.07], [5.11, 2.13, 7.27], [0.64, 1.49, 3.31], [3.39, 12.89, 1.86], [5.09, 9.08, 13.08], [1.07, 13.97, 8.21], [9.16, 8.04, 7.94], [0.42, 1.19, 11.57], [0.01, 14.04, 0.25], [7.84, 0.49, 13.1], [2.56, 11.95, 11.44], [5.0, 5.16, 14.08], [5.92, 13.96, 10.46], [3.24, 9.43, 3.74], [14.23, 3.22, 8.6], [2.9, 8.23, 13.07], [6.44, 10.46, 1.71], [1.35, 5.0, 12.54]]}}, "density": {"method": "The volume that VASP's r²SCAN+rVV10 gave after the learned potential's quench.", "known_error": "It was about 4% under the measured density in 32 chalcogenide glasses and films.", "g_per_cm3": 4.08}, "thermal_conductivity": {"method": "Calculated by the harmonic theory of Allen and Feldman, in r²SCAN+rVV10 without spin, by our plane-wave PAW DFT code. That relaxed the cell's atoms again at its volume, to 0.003 eV/Å, and found its force constants by perturbation theory, at 300 eV and Γ. They were interpolated to 4×4×4 wavevectors, with the long-ranged forces of the Born charges. A mode's diffusivity sums its couplings to the others by the heat flux, and we gave that sum's delta function a Gaussian's standard deviation of 0.38 meV, which is four spacings of the lower half of the modes. The modes have Bose–Einstein statistics, and the structure is frozen at every temperature. Anharmonicity, the long free paths of sound waves, any electrons' heat and a film's interfaces are left out.", "known_error": "It usually reads low, and it failed its check on changes. For about 35 chalcogenide glasses and films at room temperature, it gave a median of about 0.75 of the measured value, and 0.6 to 1.15 for eight in ten. Most bulk selenides read about 0.7, as did Ge₂Sb₂Te₅, the best-measured film, while one laboratory's films and two Te-rich glasses mostly read high. It followed the changes among bulk Ge–Ga–Se glasses, but among like tellurides it did worse than assuming none. Other temperatures are unchecked, and many such glasses soften or crystallise below 600 K.", "at_300_k_w_per_m_k": 0.137, "along_x_y_and_z_at_300_k_w_per_m_k": [0.151, 0.108, 0.152], "by_temperature_w_per_m_k": {"100 K": 0.123, "150 K": 0.13, "200 K": 0.134, "250 K": 0.136, "300 K": 0.137, "400 K": 0.138, "500 K": 0.138, "600 K": 0.139}}, "dielectric_response": {"method": "Perturbation theory in r²SCAN+rVV10 by our DFT code, on one shifted k-point, with the ions' part from the harmonic modes at Γ. One soft mode can dominate that part in a cell.", "known_error": "These weren't checked against measurements, and defect levels in a quenched cell's gap can inflate them. In 99 chalcogenide cells the electronic constant was a median 6% above that of a method in VASP, and the static one 9%.", "electronic_dielectric_constant": 6.15, "static_dielectric_constant": 7.7, "mean_born_charges_e": {"Ge": 2.38, "Se": -0.63}}, "run_times": ["r²SCAN+rVV10 relaxation, perturbation theory with a field and Allen–Feldman sums in our DFT code (100 atoms): 1,191 s on 16 vCPUs (AMD EPYC)."]}